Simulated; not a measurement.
{"formula": "Cs2Li2TiO4", "space_group": "P-1", "property": "band gap under pressure", "method": {"name": "r²SCAN, from cells of slightly less and more volume with the shape and atoms relaxed, at 0 K", "program": "dft", "known_error": "In our tests of r²SCAN on nine mostly stiff crystals without moments, the gap's dE/d ln V was on average 1.0 eV from the measured one and its dE/dP 7 meV per GPa, though a soft crystal's error per GPa can be many times that."}, "notes": ["The remaining notes are on the crystal's structure and ground state.", "In a wide-gap oxide of Ti, V, Nb, Ta, Mo or W, the gap in r²SCAN is typically 0 to 15% below the measured edge of absorption, by our tests."], "caution": "Some of these results are doubtful; see the notes after them.", "values": {"gap_slope_with_pressure_meV_per_GPa": null, "gap_slope_with_log_volume_eV": null, "least_direct_gap_slope_with_log_volume_eV": null, "hydrostatic_bulk_modulus_GPa": 37.8}, "structure": {"cell": {"a": 5.795, "b": 5.903, "c": 9.387, "alpha": 83.46, "beta": 74.31, "gamma": 86.66}, "sites": [["Cs", "2i", 0.0308, 0.1474, 0.2831], ["Cs", "2i", 0.2831, 0.7262, 0.0147], ["Li", "2i", 0.1932, 0.5846, 0.4248], ["Li", "2i", 0.4299, 0.1793, 0.4402], ["Ti", "2i", 0.36, 0.3189, 0.7099], ["O", "2i", 0.13, 0.3619, 0.6047], ["O", "2i", 0.2389, 0.2047, 0.8987], ["O", "2i", 0.4038, 0.8626, 0.4021], ["O", "2i", 0.4767, 0.4265, 0.291]], "relaxed_in": "r²SCAN", "starting_structure": "a calculated one from the Materials Project"}, "ground_state": {"method": "r²SCAN", "program": "dft", "energy_above_hull_meV_per_atom": 0, "band_gap_eV": 4.71, "magnetic_order": "none"}, "notes_on_the_results": {"notes": ["With 2% less and more volume (steps of 0.02 in ln V), and the shape and atoms relaxed, the pressure changes by +0.82 and −0.69 GPa, which is a bulk modulus of 37.8 GPa. Each 1% of volume changes a by 0.11%, b by 0.15% and c by 0.64%, and the angles too.", "The r²SCAN gap changes by +80 meV when squeezed and by −92 meV when stretched. Those make no single slope. The squeezed side alone gives a dE/d ln V of −4.00 eV and the stretched side −4.58, and neither counts as a result.", "The least direct gap changes by +85 meV when squeezed and by −95 meV when stretched. Those make no single slope. The squeezed side alone gives a dE/d ln V of −4.24 eV and the stretched side −4.73, and neither counts as a result."]}, "run_times": {"this_property": ["r²SCAN relaxation in a fixed cell, 11 runs (18 atoms, 140 k-points): from 19 s (2 steps) to 53 s (5 steps) on 16 vCPUs (AMD EPYC), summing to 6.2 min.", "r²SCAN single point with band energies, 3 runs (18 atoms, bands at 84 k-points): from 10 s (32 k-points) to 22 s (36 k-points) on 16 vCPUs, summing to 51 s.", "Together these used 1.9 vCPU-hours."]}}